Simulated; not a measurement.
{"series": "The ions of M(NMe2)3(O2CH), in the gas", "what_changes": "the central atom, M", "about": "These values are gathered from the members' own records, and the series may have further members that aren't given here. A pair of members is compared in the methods that have both. The methods disagree on it if two put it in opposite orders, each by more than any stated margin, and it's otherwise too close to tell if one is within that margin. Signs are counted likewise. A percentage is null where the mean size is within the margin. Agreement between methods doesn't show that they're right.", "quantities": [{"quantity": "the vertical ionisation energy, in eV", "methods_and_checks": ["Single points in PySCF, in a triple-zeta basis with diffuse functions (quadruple zeta for CCSD(T)), on ωB97X-D3(BJ) structures, with a shared spin–orbit shift and, unless the value is vertical, zero-point energy. A member may never have been made. The check that follows covers only the members that are marked as within it. On 24 measured vertical ionisation energies of transition metals' compounds (d⁰ and d¹⁰ halides and oxides, metallocenes and two carbonyls), ωB97M-V is off by a mean of 0.22 eV (2.3%), which passes the limit of 5% that was set beforehand, as do its trends."], "members": [{"member": "Ti(NMe2)3(O2CH)", "ωB97M-V": 7.79, "PBE0-D3(BJ)": 7.59, "r²SCAN-D4": 7.39, "B2GP-PLYP-D3(BJ)": 7.75}, {"member": "Zr(NMe2)3(O2CH)", "ωB97M-V": 7.75, "PBE0-D3(BJ)": 7.49, "r²SCAN-D4": 7.23, "B2GP-PLYP-D3(BJ)": 7.74}, {"member": "Hf(NMe2)3(O2CH)", "ωB97M-V": 7.74, "PBE0-D3(BJ)": 7.47, "r²SCAN-D4": 7.2, "B2GP-PLYP-D3(BJ)": 7.73}], "agreement": {"margin": 0.05, "all methods": {"on_each_member's_sign": {"agree": 3, "disagree": 0}, "on_each_pair's_order": {"agree": 0, "disagree": 0, "too_close_to_tell": 3}}, "PBE0-D3(BJ) against ωB97M-V": {"on_each_member's_sign": {"agree": 3, "disagree": 0}, "on_each_pair's_order": {"agree": 0, "disagree": 0, "too_close_to_tell": 3}, "mean_difference": -0.243, "mean_absolute_difference_as_percent_of_the_mean_size": 3.1, "mean_absolute_difference_in_changes_between_members_as_percent_of_their_mean_size": null}, "r²SCAN-D4 against ωB97M-V": {"on_each_member's_sign": {"agree": 3, "disagree": 0}, "on_each_pair's_order": {"agree": 0, "disagree": 0, "too_close_to_tell": 3}, "mean_difference": -0.487, "mean_absolute_difference_as_percent_of_the_mean_size": 6.3, "mean_absolute_difference_in_changes_between_members_as_percent_of_their_mean_size": null}, "B2GP-PLYP-D3(BJ) against ωB97M-V": {"on_each_member's_sign": {"agree": 3, "disagree": 0}, "on_each_pair's_order": {"agree": 0, "disagree": 0, "too_close_to_tell": 3}, "mean_difference": -0.02, "mean_absolute_difference_as_percent_of_the_mean_size": 0.3, "mean_absolute_difference_in_changes_between_members_as_percent_of_their_mean_size": null}}}, {"quantity": "the adiabatic ionisation energy, in eV", "methods_and_checks": ["Single points in PySCF, in a triple-zeta basis with diffuse functions (quadruple zeta for CCSD(T)), on ωB97X-D3(BJ) structures, with a shared spin–orbit shift and, unless the value is vertical, zero-point energy. A member may never have been made. Each ion has the lowest form that any start reached. Other isomers weren't searched for, and may lie lower. The check that follows covers only the members that are marked as within it. On 23 measured adiabatic ionisation energies of transition metals' compounds (small oxides, carbonyls, Cp compounds and three monofluorides), ωB97M-V is off by a mean of 0.22 eV (2.9%), which passes the limit of 5% that was set beforehand, as do its trends."], "members": [{"member": "Ti(NMe2)3(O2CH)", "ωB97M-V": 6.91, "PBE0-D3(BJ)": 6.74, "r²SCAN-D4": 6.66, "B2GP-PLYP-D3(BJ)": 6.9}, {"member": "Zr(NMe2)3(O2CH)", "ωB97M-V": 6.87, "PBE0-D3(BJ)": 6.68, "r²SCAN-D4": 6.59, "B2GP-PLYP-D3(BJ)": 6.85}, {"member": "Hf(NMe2)3(O2CH)", "ωB97M-V": 6.96, "PBE0-D3(BJ)": 6.76, "r²SCAN-D4": 6.65, "B2GP-PLYP-D3(BJ)": 6.93}], "agreement": {"margin": 0.05, "all methods": {"on_each_member's_sign": {"agree": 3, "disagree": 0}, "on_each_pair's_order": {"agree": 1, "disagree": 0, "too_close_to_tell": 2}}, "PBE0-D3(BJ) against ωB97M-V": {"on_each_member's_sign": {"agree": 3, "disagree": 0}, "on_each_pair's_order": {"agree": 1, "disagree": 0, "too_close_to_tell": 2}, "mean_difference": -0.187, "mean_absolute_difference_as_percent_of_the_mean_size": 2.7, "mean_absolute_difference_in_changes_between_members_as_percent_of_their_mean_size": 33.3}, "r²SCAN-D4 against ωB97M-V": {"on_each_member's_sign": {"agree": 3, "disagree": 0}, "on_each_pair's_order": {"agree": 1, "disagree": 0, "too_close_to_tell": 2}, "mean_difference": -0.28, "mean_absolute_difference_as_percent_of_the_mean_size": 4.1, "mean_absolute_difference_in_changes_between_members_as_percent_of_their_mean_size": 66.7}, "B2GP-PLYP-D3(BJ) against ωB97M-V": {"on_each_member's_sign": {"agree": 3, "disagree": 0}, "on_each_pair's_order": {"agree": 1, "disagree": 0, "too_close_to_tell": 2}, "mean_difference": -0.02, "mean_absolute_difference_as_percent_of_the_mean_size": 0.3, "mean_absolute_difference_in_changes_between_members_as_percent_of_their_mean_size": 22.2}}}, {"quantity": "the adiabatic electron affinity, in eV", "methods_and_checks": ["Single points in PySCF, in a triple-zeta basis with diffuse functions (quadruple zeta for CCSD(T)), on ωB97X-D3(BJ) structures, with a shared spin–orbit shift and, unless the value is vertical, zero-point energy. A member may never have been made. Each ion has the lowest form that any start reached. Other isomers weren't searched for, and may lie lower. The check that follows covers only the members that are marked as within it. On 36 measured adiabatic electron affinities of transition metals' compounds (mostly oxides and carbonyls, with only two halides), ωB97M-V is off by a mean of 0.20 eV (9.8%), which passes the limit of 12% that was set beforehand, as do its trends."], "members": [{"member": "Ti(NMe2)3(O2CH)", "ωB97M-V": 0.95, "PBE0-D3(BJ)": 0.77, "r²SCAN-D4": 0.46, "B2GP-PLYP-D3(BJ)": 0.5}, {"member": "Zr(NMe2)3(O2CH)", "note": "In ωB97M-V the anion lies above the neutral and a free electron, so it's at best metastable.", "ωB97M-V": -0.16, "PBE0-D3(BJ)": -0.17, "r²SCAN-D4": -0.14, "B2GP-PLYP-D3(BJ)": -0.36}, {"member": "Hf(NMe2)3(O2CH)", "note": "In ωB97M-V the anion lies above the neutral and a free electron, so it's at best metastable.", "ωB97M-V": -0.15, "PBE0-D3(BJ)": -0.1, "r²SCAN-D4": 0.0, "B2GP-PLYP-D3(BJ)": -0.2}], "agreement": {"margin": 0.05, "all methods": {"on_each_member's_sign": {"agree": 2, "disagree": 0, "too_close_to_tell": 1}, "on_each_pair's_order": {"agree": 2, "disagree": 0, "too_close_to_tell": 1}}, "PBE0-D3(BJ) against ωB97M-V": {"on_each_member's_sign": {"agree": 3, "disagree": 0}, "on_each_pair's_order": {"agree": 2, "disagree": 0, "too_close_to_tell": 1}, "mean_difference": -0.0467, "mean_absolute_difference_as_percent_of_the_mean_size": 19.0, "mean_absolute_difference_in_changes_between_members_as_percent_of_their_mean_size": 20.7}, "r²SCAN-D4 against ωB97M-V": {"on_each_member's_sign": {"agree": 2, "disagree": 0, "too_close_to_tell": 1}, "on_each_pair's_order": {"agree": 2, "disagree": 0, "too_close_to_tell": 1}, "mean_difference": -0.107, "mean_absolute_difference_as_percent_of_the_mean_size": 52.4, "mean_absolute_difference_in_changes_between_members_as_percent_of_their_mean_size": 57.7}, "B2GP-PLYP-D3(BJ) against ωB97M-V": {"on_each_member's_sign": {"agree": 3, "disagree": 0}, "on_each_pair's_order": {"agree": 2, "disagree": 0, "too_close_to_tell": 1}, "mean_difference": -0.233, "mean_absolute_difference_as_percent_of_the_mean_size": 55.6, "mean_absolute_difference_in_changes_between_members_as_percent_of_their_mean_size": 36.0}}}, {"quantity": "the peak of the total cross section for ionisation by electrons, in Å²", "methods_and_checks": ["The binary-encounter-Bethe (BEB) model, on PySCF's Hartree–Fock orbitals with its threshold moved to DFT's ionisation energy, or on G₀W₀'s levels from ωB97X-D3(BJ). Both have core potentials beyond Ne. On 1 measured peak cross section of a transition metal's compound, BEB on Hartree–Fock's levels is off by 0.30 Å² (2.0%), but that is too few to judge."], "members": [{"member": "Ti(NMe2)3(O2CH)", "BEB on Hartree–Fock's levels": 30.6, "BEB on G₀W₀'s levels": 35.7}, {"member": "Zr(NMe2)3(O2CH)", "BEB on Hartree–Fock's levels": 31.4, "BEB on G₀W₀'s levels": 36.5}, {"member": "Hf(NMe2)3(O2CH)", "BEB on Hartree–Fock's levels": 31.3, "BEB on G₀W₀'s levels": 36.2}], "agreement": {"BEB on G₀W₀'s levels against BEB on Hartree–Fock's levels": {"on_each_member's_sign": {"agree": 3, "disagree": 0}, "on_each_pair's_order": {"agree": 3, "disagree": 0}, "mean_difference": 5.03, "mean_absolute_difference_as_percent_of_the_mean_size": 16.2, "mean_absolute_difference_in_changes_between_members_as_percent_of_their_mean_size": 25.0}}}, {"quantity": "the mean static electronic polarisability, in Å³", "methods_and_checks": ["ωB97M-V without its VV10 term, in PySCF, with all electrons in x2c-TZVPPall and diffuse functions. The polarisability is the electronic part alone, from the dipole in small static fields. The check that follows covers only the members that are marked as within it. On 16 measured polarisabilities (of hydrides, halides, three metallocenes and OsO4), ωB97M-V is off by a mean of 0.31 Å³ (3.6%), which passes the limit of 6% that was set beforehand, as do its trends."], "members": [{"member": "Ti(NMe2)3(O2CH)", "ωB97M-V": 24.3}, {"member": "Zr(NMe2)3(O2CH)", "ωB97M-V": 24.6}, {"member": "Hf(NMe2)3(O2CH)", "ωB97M-V": 24.2}]}]}